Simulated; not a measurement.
{"step": "TaCp(CO)3* → Ta(CO)3* + (Cp)*", "abbreviations": {"Cp": "cyclopentadienyl, C5H5"}, "face": "TaSi₂(10-12)", "about": "Part of a network of reactions for the thermal atomic layer deposition of TaSi2 on itself. The slab was cut from the crystal at rev-vdW-DF2's lattice (a = 4.800, c = 6.586 Å), and is 7.6 Å thick, with its lowest 52% of atoms held and Si outermost. In rev-vdW-DF2 it had the lowest surface energy of 24 endings of 6 low-index faces that aren't polar, each in its smallest cell, at chemical potentials midway between those of the film's equilibria with its two neighbouring solids. In rev-vdW-DF2's tests of this slab with Cl, CO and an adatom, a finer k-mesh than the energies' moved an energy of adsorption by up to 0.009 eV (0.6%), a wider cell (where the site was the same) by 0.01 eV (0.7%), and more held layers by 0.06 eV (3.8%), where the percentages are of those energies' mean size.", "method": "Plane-wave PAW DFT in our DFT code. rev-vdW-DF2 made the structures and vibrations, from starts that learned potentials proposed, and r²SCAN+rVV10, optB88-vdW and RPBE are single points on those structures. optB88-vdW is close kin to rev-vdW-DF2, so their agreement shows little, and RPBE has no dispersion, so it binds large fragments too weakly. A star marks what is adsorbed. Each fragment is alone in its cell on a clean face, where a film that grows is crowded and rough. Energies are electronic, with no zero-point energy unless they say so. The slab is Ta36Si80, with its lowest 60 atoms held, in a cell of 2.04 nm² by 25 Å, with a dipole correction. Its k-mesh is 2×2 shifted for structures and 2×2 shifted for energies, which are extrapolated from a Gaussian smearing of 0.2 eV. Each energy had a search for lower electronic states. rev-vdW-DF2's also tested for a magnet, and the other methods have spin only where it found one. Wavenumbers are with the slab held still, so by the reduced mass the stretch of a bond to one of its atoms is too low, by up to about half where that atom is much the lighter. Reactants and products are each at their lowest found, and apart, from runs that aren't among those timed here. Atoms count as bonded within 1.22 times the sum of their covalent radii plus 0.1 Å, and hollows of different stacking aren't told apart.", "search": "The learned potential PET-MAD began 64 scans, and refined the lowest. Another learned potential climbed from 32 copies of the lowest tops. A second search began from a low pose of TaCp(CO)3* that DFT had relaxed. DFT tried 3 of the lowest paths, and a lower one may exist. Moves between sites and conformers are taken to be faster than the step. One calculator jumped between all these structures, which is the likely cause of any warning on its trajectory's energy.", "known_errors": ["Against 15 barriers of small molecules on Ru, Rh, Ir and NiAl, derived from measurements (three are those of functionals that match molecular beams, one of them RPBE), the mean absolute error was 0.41 eV (46% of the mean size) in rev-vdW-DF2, 0.50 (55%) in r²SCAN+rVV10, 0.35 (39%) in optB88-vdW and 0.16 (18%) in RPBE. On average rev-vdW-DF2 put the 7 from the gas 0.56 eV (77%) too low, the 5 splittings on the surface 0.29 eV (31%) too low and the 3 recombinations 0.28 eV (22%) too high. In rev-vdW-DF2, 29 differences between them of over 0.2 eV (0.87 on average) were 58% off, and 86% had the right sign. So rev-vdW-DF2 missed our pass mark (0.2 eV and 25%, with differences under 50% off and 85% right in sign). RPBE met it. Trends between faces are barely tested. No measured case had a halogen, a precursor or a large ligand, or was on Mo or a silicide.", "In all 26 whole reactions that were checked against tabulated enthalpies (of metal halides, carbonyls and RuO₄), all four methods put the way from the gaseous precursor to the film too far uphill, by a mean 1.6 to 1.9 eV a molecule (47% to 57% of the mean size). Their spread doesn't show this error, and how it's shared among the steps is unknown.", "A random 162 steps were searched again on PET-MAD alone, about three times as hard and from another seed. In rev-vdW-DF2 its top was over 0.1 eV lower (about 14% of a typical barrier) in 24, and that much higher in 11. Only 10 of the lower ones were converged saddles that lead to the products, and those were at most 0.5 eV lower.", "As a test of the program alone, VASP made r²SCAN+rVV10 single points on the same structures for 1099 steps of smaller fragments without spin. Its barriers differed from our DFT code's by a mean 0.004 eV (0.6% of their mean size), and by at most 0.03."], "outcome": "In DFT a rough band between a minimum of the reactants and one of the products showed no saddle above both, so the top is the highest minimum on it. An earlier saddle, 0.09 eV lower in rev-vdW-DF2, changes how the reactants are bound, and this top is from a further search that began beyond it.", "top_above_the_reactants_eV": {"rev-vdW-DF2": 1.61, "r²SCAN+rVV10": 1.78, "optB88-vdW": 1.49, "RPBE": 1.57, "range": "0.29 eV, 18% of their mean size (0.29 eV without RPBE)"}, "reaction_energy_eV": {"rev-vdW-DF2": 0.54, "r²SCAN+rVV10": 0.53, "optB88-vdW": 0.62, "RPBE": 0.03, "range": "0.59 eV, 137% of their mean size (0.09 eV without RPBE)", "signs": "too near zero to tell"}, "rates": {"about": "By transition-state theory, at kT/h over the highest in free energy of the top and the two sides, with no tunnelling, diffusion or count of equivalent paths. Where two fragments meet, a constant is per site, and is to be multiplied by both coverages. The adsorbate's atoms vibrate harmonically on a rigid slab, with imaginary modes and those under 50 cm⁻¹ raised to that, which understates the entropy of what is loosely bound.", "°C": [200, 300, 400], "forward": {"rev-vdW-DF2_zero_point_change_to_the_top_eV": -0.08, "rev-vdW-DF2_prefactor_over_the_top_at_300_°C_per_s": "2.1e+14", "log10_rate_constant_per_s": {"rev-vdW-DF2": [-2.0, 0.9, 3.0], "r²SCAN+rVV10": [-3.9, -0.6, 1.7], "optB88-vdW": [-0.8, 2.0, 3.9], "RPBE": [-1.7, 1.2, 3.3], "range": [3.1, 2.6, 2.2], "range_without_RPBE": [3.1, 2.6, 2.2]}}, "backward": {"rev-vdW-DF2_zero_point_change_to_the_top_eV": -0.03, "rev-vdW-DF2_prefactor_over_the_top_at_300_°C_per_s": "3.2e+12", "log10_rate_constant_per_s": {"rev-vdW-DF2": [1.4, 3.3, 4.8], "r²SCAN+rVV10": [-0.7, 1.7, 3.3], "optB88-vdW": [3.5, 5.1, 6.3], "RPBE": [-3.7, -0.8, 1.2], "range": [7.2, 5.9, 5.1], "range_without_RPBE": [4.2, 3.4, 3.0]}}}, "in_rev-vdW-DF2": {"apart": {"TaCp(CO)3*": "Ta to 3 Si and 1 Ta; C to 1 Si and 2 Ta; O to 1 Ta", "Ta(CO)3*": "Ta to 5 Si and 2 Ta", "(Cp)*": "C to 1 Ta (×2); C to 1 Si"}, "along_the_path": {"before": {"eV_against_the_top_on_the_structures_mesh": -0.34, "parting_Ta1–C6_Å": 2.57, "bonded": "Ta to 3 Si and 2 Ta; C to 1 Si; C to 1 Si and 2 Ta; O to 1 Ta"}, "top": {"eV_against_the_top_on_the_structures_mesh": 0.0, "parting_Ta1–C6_Å": 3.4, "bonded": "Ta to 2 Si and 2 Ta; C to 1 Si; C to 1 Si and 2 Ta; O to 1 Ta"}, "after": {"eV_against_the_top_on_the_structures_mesh": 0.0, "parting_Ta1–C6_Å": 3.4, "bonded": "Ta to 2 Si and 2 Ta; C to 1 Si; C to 1 Si and 2 Ta; O to 1 Ta"}}, "at_the_top": {"bonds_to_the_slab_Å": {"Ta1–Si(s)": [2.54, 2.55], "Ta1–Ta(s)": [3.18, 3.2], "C4–Si(s)": [2.02], "C14–Si(s)": [1.92], "C14–Ta(s)": [2.17, 2.25], "O15–Ta(s)": [2.19]}, "own_bonds_Å": {"C2–C4": 1.48, "C4–C6": 1.48, "C6–C8": 1.37, "C2–C10": 1.37, "C8–C10": 1.45, "Ta1–C12": 2.08, "C12–O13": 1.16, "Ta1–C14": 2.36, "Ta1–O15": 2.09, "C14–O15": 1.41, "Ta1–C16": 2.09, "C16–O17": 1.16}, "bader_charge_e": -1.79, "bader_charges_e": {"Ta1": 1.5, "C2": -0.06, "C4": -0.51, "C6": -0.08, "C8": -0.04, "C10": -0.04, "C12": 0.7, "O13": -1.09, "C14": -0.91, "O15": -1.06, "C16": 0.7, "O17": -1.1}, "work_function_eV": {"clean": 4.95, "with_it": 4.93}, "d_band_centre_of_the_bonded_atoms_when_clean_eV": 0.59, "largest_move_of_a_slab_atom_Å": 1.07, "wavenumbers_cm-1": "26 44 53 56 69 82 90 95 103 115 117 191 270 317 334 347 378 384 402 415 433 448 473 550 594 624 719 744 801 804 882 894 906 948 971 1006 1022 1065 1095 1200 1267 1363 1417 1516 1895 1924 2968 3072 3107 3121 3130", "structure_Å": "Ta1 0.00 0.00 0.90; C2 -4.01 -3.30 2.30; H3 -4.62 -4.16 2.05; C4 -2.54 -3.24 2.12; H5 -1.96 -4.09 2.50; C6 -2.17 -1.91 2.68; H7 -1.14 -1.60 2.88; C8 -3.31 -1.25 3.05; H9 -3.36 -0.25 3.48; C10 -4.45 -2.10 2.81; H11 -5.49 -1.83 2.99; C12 1.45 0.55 2.29; O13 2.23 0.87 3.10; C14 -0.72 -2.06 -0.01; O15 0.41 -2.05 0.84; C16 -1.04 1.32 2.15; O17 -1.62 1.96 2.92; Ta(s) -1.80 -0.96 -1.53; Ta(s) 1.19 -2.10 -1.21; Si(s) -1.08 1.65 -0.71; Si(s) 2.16 0.47 -0.33; Si(s) -2.11 -3.37 0.16"}}, "notes": ["Whatever has over nine atoms other than H is in a wider cell than the rest. Each energy is taken against its own cell's clean slab."], "notes_on_the_results": {"doubts": ["TaCp(CO)3* moves an atom of the slab by 1.25 Å, so it doesn't simply lie on the face as that was cut.", "The top moves an atom of the slab by 1.07 Å, so it doesn't simply lie on the face as that was cut."]}, "run_times": ["a search for a fragment's poses with the learned potential PET-MAD (133 atoms): 1,660 s on 16 vCPUs (AMD EPYC).", "a search for a step's saddles with the learned potential PET-MAD, 3 runs (133 atoms): 2,350 to 7,445 s each on 16 vCPUs (AMD EPYC, Intel Xeon).", "rev-vdW-DF2 search for a saddle and its ends in our DFT code, with the learned potential PET-MAD choosing the steps, 3 runs (133 atoms): 4,299 to 6,150 s each on 16 vCPUs (AMD EPYC, Intel Xeon).", "rev-vdW-DF2 relaxation of a slab in our DFT code (116 atoms): 125 s on 16 vCPUs (AMD EPYC).", "rev-vdW-DF2 single point on a slab in our DFT code, with a search for lower electronic states, 3 runs (116 to 133 atoms): 76 to 402 s each on 16 vCPUs (AMD EPYC).", "r²SCAN+rVV10 single point on a slab in our DFT code, with a search for lower electronic states, 2 runs (116 to 133 atoms): 307 to 431 s each on 16 vCPUs (AMD EPYC, Intel Xeon).", "optB88-vdW single point on a slab in our DFT code, with a search for lower electronic states, 2 runs (116 to 133 atoms): 67 to 83 s each on 16 vCPUs (AMD EPYC).", "RPBE single point on a slab in our DFT code, with a search for lower electronic states, 2 runs (116 to 133 atoms): 66 to 80 s each on 16 vCPUs (AMD EPYC).", "searches for saddles and their ends with a learned potential, and not DFT (133 atoms): 44 s on one shared H100.", "rev-vdW-DF2 force constants of an adsorbate by finite differences in our DFT code, 3 runs (133 atoms): 1,332 to 1,734 s each on 16 vCPUs (AMD EPYC, Intel Xeon)."]}